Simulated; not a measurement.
{"formula": "GdZnTl", "space_group": "P6_3/mmc", "property": "surface energy and work function", "of": {"face": "(1 0 -1 1)", "terminations": ["Gd, with Zn at 0.30 Å beneath it as cut", "Zn, with Tl at 1.19 Å beneath it as cut"]}, "method": {"name": "r²SCAN on a slab", "program": "dft", "known_error": "In our r²SCAN tests on four faces of Fe and Ni, work functions were 0.25 to 1.0 eV too low, and Fe's mean surface energy matched measurement; other magnets' are untested."}, "notes": ["The slab was started in the crystal's magnetic order, and no other was tried at the face.", "The surface stress is rough: in our test on one face of a metal, it went from 0.8 to 1.9 N/m with the mesh and the thickness.", "The moments are sizes, for each element's outermost atoms, however deep those lie. Each is within a sphere whose radius is about 0.4 of its atom's shortest bond, so a change in that bond at the face changes the value by that alone.", "The cut breaks 17.9 Gd–Zn (3.27 Å), 12.8 Gd–Tl (3.27 Å), 5.1 Zn–Tl (2.72 Å) and 2.6 Gd–Gd (3.64 Å) bonds per nm², for the two new faces together.", "The slab's two sides differ, so its energy and stress are their means, and any pair of numbers is in the order of the terminations.", "The slab is bare and stoichiometric. A learned potential (PET-OMat, with Tb for Gd) chose its cut and starting positions, from which r²SCAN relaxed it, with its middle held. A reconstruction may have been missed, and no other thickness was tried.", "The values leave out spin–orbit coupling.", "The remaining notes are on the crystal's structure and ground state.", "A real form can lie above another if it is made at high pressure or temperature. DFT can also misrank two forms, as r²SCAN puts rutile above anatase, and hcp Co above bcc.", "r²SCAN can choose the wrong magnetic order in a metal."], "caution": "Some of these results are doubtful; see the notes after them.", "structure": {"cell": {"a": 4.704, "c": 7.272}, "sites": [["Gd", "2a", 0, 0, 0], ["Zn", "2c", "1/3", "2/3", 0.25], ["Tl", "2d", "1/3", "2/3", 0.75]], "relaxed_in": "r²SCAN", "starting_structure": "a calculated one from the Materials Project", "slab": {"atoms": 18, "thickness_A": 10.7, "surface_cell": {"a": 4.7, "b": 8.66, "gamma": 74.2}}}, "values": {"mean_surface_energy_J_per_m2": 1.1, "work_function_eV": [2.98, 3.81], "mean_tensile_surface_stress_averaged_over_directions_N_per_m": 0.8, "outer_atoms_move_out_from_slab_middle_A": [{"Gd": -0.19}, {"Zn": -0.41}], "moment_within_spheres_of_topmost_atoms_μB": [{"Gd": 7.24}, {"Gd": 7.22}], "their_moment_within_spheres_in_the_crystal_μB": [{"Gd": 7.27}, {"Gd": 7.27}]}, "ground_state": {"method": "r²SCAN", "program": "dft", "energy_above_hull_meV_per_atom": 40, "magnetic_order": "ferromagnetic", "kind_of_order_is_decided_in_this_method": false}, "notes_on_the_results": {"notes": ["Relaxed in a learned potential, the crystal itself gains a little by distorting, which may have lowered this surface energy by up to 0.08 J/m².", "Another cut of this face gives 1.09 J/m², as the mean of its two sides.", "Another cut of this face gives 1.11 J/m².", "The remaining notes are on the crystal's structure and ground state.", "The crystal lies 40 meV per atom above another structure of this formula, one from OQMD in space group P6_3mc.", "The magnetic order is undecided, since the lowest states are too close to rank with confidence."]}, "run_times": {"this_property": ["The learned potential PET-OMat, first guess at the structure, which DFT may not use (6 atoms): 12 s on 4 vCPUs (AMD EPYC).", "The learned potential PET-OMat, screening and relaxations of candidate slabs, 3 runs (at most 96 atoms): from 53 s (1 face) to 3.8 min (13 faces) on 16 vCPUs (AMD EPYC), summing to 5.6 min.", "r²SCAN relaxation in a fixed cell, 5 runs (spin-polarised, cell with vacuum): from 41 s (18 atoms, 40 k-points, 4 steps) to 6.5 min (36 atoms, 20 k-points, 7 steps) on 16 vCPUs (AMD EPYC), summing to 14 min.", "r²SCAN single point, 7 runs (spin-polarised): from 47 s (18 atoms, 96 k-points, cell with vacuum) to 7.5 min (36 atoms, 42 k-points, cell with vacuum) on 16 vCPUs (AMD EPYC), summing to 20 min.", "r²SCAN single point, 2 runs (6 atoms, spin-polarised): 1.7 min (1,440 k-points) and 1.9 min (1,536 k-points) on 4 vCPUs (AMD EPYC).", "Together these used 11 vCPU-hours.", "These runs were for 5 cuts of its faces together."]}}